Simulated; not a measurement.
{"formula": "Sb4Te3", "space_group": "R-3m", "property": "optical response and colour of a metal", "method": {"name": "r²SCAN+rVV10", "program": "dft", "known_error": "In our tests on 21 metals, its reflectance near 633 nm missed the measured one by 4 percentage points in the median, but by 19 to 28 in copper, TiN and AuAl₂, and in an earlier test by 38 in VN."}, "notes": ["The spectrum is that of independent particles, without local fields or spin–orbit coupling. The free electrons' damping isn't calculated, but taken as 0.1 eV. The transitions between bands are smeared by 0.1 eV, and their lifetimes, which would smooth peaks and dips, are left out.", "A reflectance is a flat surface's at normal incidence, and the colour is that of its mirror reflection in daylight. They and ε are means over polarisations. The film is free-standing and has that mean ε, and the sunlight is AM1.5G. The sphere is far smaller than the wavelength, and a value for a range is a mean over photon energy.", "Local fields would change ε most for light polarised perpendicular to its layers."], "caution": "Some of these results are doubtful; see the notes after them.", "structure": {"cell": {"a": 4.302, "c": 84.317}, "sites": [["Sb", "6c", 0, 0, 0.0319], ["Sb", "6c", 0, 0, 0.2507], ["Sb", "6c", 0, 0, 0.3195], ["Sb", "6c", 0, 0, 0.4626], ["Te", "6c", 0, 0, 0.1058], ["Te", "6c", 0, 0, 0.1841], ["Te", "6c", 0, 0, 0.3958]], "relaxed_in": "r²SCAN+rVV10", "starting_structure": "a measured one from the Crystallography Open Database"}, "values": {"unscreened_plasma_energy_of_free_electrons_eV": null, "polarisation_of_plasmon_and_onset": "none, as they are those of the mean ε", "lowest_plasmon_eV": null, "interband_onset_eV": null, "reflectance_percent": {"450 nm": 76, "550 nm": 72, "633 nm": 71, "650 nm": 70}, "permittivity_at_633_nm": {"ε1": -7.1, "ε2": 56}, "interband_ε2": {"0.5 eV": 30, "0.75 eV": 32, "1 eV": 38, "1.25 eV": 49, "1.5 eV": 60, "2 eV": 54, "3 eV": 13, "5 eV": 3.4}, "plasmonic_quality_−ε1/ε2_at_633_nm": 0.13, "colour_CIELAB": {"L*": 88, "a*": 1, "b*": -3, "C*": 3}, "sunlight_absorbed_by_an_opaque_piece_percent": 32, "daylight_through_a_10_nm_film_percent": 8, "width_of_hyperbolic_range_eV": 0.0, "absorption_of_a_small_sphere_in_water_um2_per_um3": {"400 to 700 nm": 7.0, "700 to 1350 nm": 1.8}, "mean_interband_ε2_from_800_to_2500_nm": 42}, "ground_state": {"method": "r²SCAN+rVV10", "program": "dft", "energy_above_hull_meV_per_atom": 1, "magnetic_order": "none"}, "notes_on_the_results": {"notes": ["In this method it is a semimetal, whose few free carriers depend on how the Fermi level is smeared. Their plasma energy comes out about 0.5 eV (0.6 across c and 0.4 along c), which is too rough to count as a value, and the plasmon gets none either.", "Up to 8 eV, the mean ε₂ of the transitions between bands has local peaks of 60 at 1.6 eV and 5.8 at 7.2 eV. It is already over 1 at 0.3 eV, the lowest energy that is looked at, so no onset is given.", "At 633 nm, depending on the polarisation, it reflects 70% across c and 72% along c, a contrast of 2 points.", "Between 0.5 and 5 eV, a small sphere of it in water absorbs with its most prominent peak at 4.81 eV, where its cross-section for each volume is 161 μm² per μm³ and ε is −4.2 + 2.5i for the polarisation that absorbs most. The sphere's plasmon needs ε₁ near −3.5 and a small ε₂.", "From 6.41 eV to 6.97 eV, ε₁ is negative for one polarisation and positive for another, and that is the widest of several such stretches. But to count as hyperbolic it has to be larger in size than ε₂ in both, and no such range is 0.05 eV wide. Within that stretch it comes nearest at 6.60 eV, where ε is −0.75 + 3.6i across c and 0.34 + 3.6i along c.", "The remaining notes are on the crystal's structure and ground state.", "The ground state's bands, in r²SCAN+rVV10, touch or overlap only slightly, and that functional can close a real gap."]}, "run_times": {"this_property": ["r²SCAN+rVV10 single point with independent-particle optics (14 atoms, 64 k-points, 121 empty bands): 77 min on 4 vCPUs (AMD EPYC)."]}}